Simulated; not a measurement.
{"formula": "Ba6Te3SI2", "space_group": "C2/m", "property": "orbital make-up of the electronic states", "method": {"name": "r²SCAN+rVV10, with Löwdin's projections of the states", "program": "our DFT code", "known_error": "In our tests on 61 crystals, our DFT code and VASP agreed within 0.05 eV on a centre and 1 point on a share nine times in ten, but another choice of orbitals often changes a share by 10 to 60% of itself, and typically moves a centre by 0.1 eV, or by 0.3 for an early metal's d and 0.7 for a metal's p."}, "notes": ["Our DFT code projects the states on free atoms' orbitals, made orthogonal by Löwdin's method, and our own script averages over energy, so counts and shares are approximate.", "A shell's centre is the mean energy of the middle 80% of its filled states, over all its element's atoms, and its marks are the means around their 10% and 90% points. Its count includes its share of the bonds, so a formally empty shell has one too.", "Energies are from the Fermi level, and states are counted down to −17 eV. A shell may have gaps between its marks, so its centre is a mean and needn't be a level. Weight in a distant band can pull a mark far out, and the centre too.", "Densities of states are of both spins, and are converged to about 5%, except beside narrow peaks and in dips. Those at the Fermi level are averaged over about 0.1 eV, so beside a steep edge they take in its tail.", "The rest of the states lies in shells that aren't named, such as most elements' outer s, or in no orbital, as between the atoms. Most metals' empty p shells aren't projected on, so their neighbours' counts and shares take in part of that weight.", "The empty d shell of Ba is projected on for the shares, and not for the counts.", "The d shell of Ba is wide enough to take in part of the neighbours' states, so its weight at the Fermi level can be too high.", "These states are calculated without spin–orbit coupling, which would split Ba 5p, I 5p and Te 5p."], "values": {"filled_shells": {"Ba 5p": {"electrons_per_atom": 6.0, "centre_eV": -14.97, "lower_mark_eV": -15.3, "upper_mark_eV": -14.4}, "Te 5s": {"electrons_per_atom": 1.8, "centre_eV": -11.73, "lower_mark_eV": -13.0, "upper_mark_eV": -11.7}, "Te 5p": {"electrons_per_atom": 5.4, "centre_eV": -3.45, "lower_mark_eV": -4.1, "upper_mark_eV": -3.1}, "S 3p": {"electrons_per_atom": 5.4, "centre_eV": -3.87, "lower_mark_eV": -4.1, "upper_mark_eV": -3.3}, "I 5p": {"electrons_per_atom": 5.7, "centre_eV": -5.65, "lower_mark_eV": -5.9, "upper_mark_eV": -5.3}}, "states_at_the_fermi_level_per_eV_per_atom": 0.36, "mean_states_per_eV_per_atom_in_ranges_from_the_fermi_level": {"−1.5 to 0 eV": 0.11, "−0.3 to 0 eV": 0.31, "0 to 0.3 eV": 0.45, "0 to 1.5 eV": 0.66}, "shares_at_the_fermi_level_percent": {"Ba 5d": 89, "Te 5p": 3, "I 5p": 1, "S 3p": 1, "the rest": 6}, "states_at_the_fermi_level_per_eV_per_atom_of_its_element": {"Ba 5d": 0.63, "Te 5s": 0.002, "Te 5p": 0.04, "S 3p": 0.035, "I 5p": 0.03}}, "structure": {"cell": {"a": 8.503, "b": 14.674, "c": 8.288, "beta": 109.89}, "sites": [["Ba", "4i", 0.276, 0, 0.7535], ["Ba", "8j", 0.2369, 0.3452, 0.7476], ["Te", "2a", 0, 0, 0], ["Te", "4g", 0, 0.3247, 0], ["S", "2d", 0, 0.5, 0.5], ["I", "4h", 0, 0.1649, 0.5]], "relaxed_in": "r²SCAN+rVV10", "starting_structure": "a calculated one from the Alexandria database"}, "ground_state": {"method": "r²SCAN+rVV10", "program": "our DFT code", "energy_above_hull_meV_per_atom": 25, "magnetic_order": "none"}, "notes_on_the_results": {"notes": ["Within 1.5 eV of the Fermi level the density of states, per eV and atom and averaged over about 0.1 eV, is highest (0.93) at the upper end of that range. Unaveraged, it is under 0.002, as in a gap or a very light band, from about −2.89 to −0.79 eV."]}, "run_times": {"this_property": ["Our DFT code, r²SCAN+rVV10 single point with density of states, 2 runs (12 atoms, 5×5×5 k-mesh, 900-point k-mesh for the density of states): 65 s to 2.4 min each on 16 vCPUs.", "Of these, the runs added for the analysis of the shells (methods run: r²SCAN+rVV10) used 38 vCPU-minutes.", "Of these, the runs added for the analysis of the Fermi level (methods run: r²SCAN+rVV10) used 17 vCPU-minutes.", "A calculation may also rest on runs that weren't added for it."]}}